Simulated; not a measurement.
{"formula": "Ba2ErCu3O6", "space_group": "P4/mmm", "property": "shifts of the vibrations at Γ with pressure", "method": {"name": "harmonic modes at Γ, from force constants by displacements in r²SCAN, in cells with 1% less and more volume, with the shape and atoms relaxed, in the same magnetic order", "program": "Our DFT code, with our own scripts for the modes and their slopes", "known_error": "We haven't tested a magnet's slopes against measurement, but in 14 insulators without moments, half of 62 measured slopes, all under 10 cm⁻¹ per GPa, were met within 0.4."}, "notes": ["A Grüneisen parameter is −d ln ν/d ln V, and a slope is that times the frequency over the bulk modulus, both at zero pressure and 0 K.", "In our tests, two codes' Grüneisen parameters differed by up to 0.15 for lines above 170 cm⁻¹, and mostly by up to 0.4 for those from 90 to 150, and none under 90 was compared. For a line near 90 cm⁻¹ that pressure softens fast, they were −5.9 and −4.4.", "Polar modes are taken at their transverse frequencies.", "Our tests of these vibrations against measurement had no crystal with a partly filled 4f shell in the core.", "The remaining notes are on the crystal's structure and ground state.", "Er is calculated as trivalent, with its 4f electrons held in the core, so their moment and levels are left out. Its PAW file is pslibrary's, regenerated with an added f projector that was set by agreement with VASP.", "r²SCAN can choose the wrong magnetic order, or give one to a crystal that really has none."], "caution": "The crystal's structure or ground state is in some doubt; see the notes after the results.", "structure": {"cell": {"a": 3.832, "c": 11.886}, "sites": [["Ba", "2g", 0, 0, 0.3052], ["Er", "1a", 0, 0, 0], ["Cu", "1d", 0.5, 0.5, 0.5], ["Cu", "2h", 0.5, 0.5, 0.1324], ["O", "2h", 0.5, 0.5, 0.3488], ["O", "4i", 0, 0.5, 0.1182]], "relaxed_in": "r²SCAN", "starting_structure": "a calculated one from the Open Quantum Materials Database"}, "values": {"highest_mode_slope_cm-1_per_GPa": 7.0, "highest_mode_gruneisen_parameter": 1.07, "least_gruneisen_parameter_of_modes_from_50_cm-1": 0.65, "modes": [{"frequency_cm-1": 52, "symmetry": "Eg", "allowed_in": "Raman", "gruneisen_parameter": 1.0, "slope_cm-1_per_GPa": 0.6, "kinetic_energy_and_motion": "Ba 84%"}, {"frequency_cm-1": 66, "symmetry": "Eu", "allowed_in": "infrared", "gruneisen_parameter": 2.3, "slope_cm-1_per_GPa": 1.6, "kinetic_energy_and_motion": "Er 41%, Ba 33%, Cu 18%"}, {"frequency_cm-1": 88, "symmetry": "A2u", "allowed_in": "infrared", "gruneisen_parameter": 3.2, "slope_cm-1_per_GPa": 3.0, "kinetic_energy_and_motion": "Cu 62%, O 17%"}, {"frequency_cm-1": 114, "symmetry": "Eu", "allowed_in": "infrared", "gruneisen_parameter": 2.5, "slope_cm-1_per_GPa": 2.9, "kinetic_energy_and_motion": "Cu 68%, Ba 25%"}, {"frequency_cm-1": 125, "symmetry": "A1g", "allowed_in": "Raman", "gruneisen_parameter": 1.1, "slope_cm-1_per_GPa": 1.4, "kinetic_energy_and_motion": "Ba 68%, Cu 30%"}, {"frequency_cm-1": 131, "symmetry": "A1g", "allowed_in": "Raman", "gruneisen_parameter": 0.9, "slope_cm-1_per_GPa": 1.3, "kinetic_energy_and_motion": "Cu 69%, Ba 31%"}, {"frequency_cm-1": 135, "symmetry": "Eg", "allowed_in": "Raman", "gruneisen_parameter": 1.4, "slope_cm-1_per_GPa": 2.0, "kinetic_energy_and_motion": "Cu 68%, O 24%"}, {"frequency_cm-1": 137, "symmetry": "A2u", "allowed_in": "infrared", "gruneisen_parameter": 1.4, "slope_cm-1_per_GPa": 2.0, "kinetic_energy_and_motion": "Ba 44%, Cu 37%, O 18%"}, {"frequency_cm-1": 151, "symmetry": "Eu", "allowed_in": "infrared", "gruneisen_parameter": 1.2, "slope_cm-1_per_GPa": 1.9, "kinetic_energy_and_motion": "Cu 44%, Er 36%, O 17%"}, {"frequency_cm-1": 171, "symmetry": "A2u", "allowed_in": "infrared", "gruneisen_parameter": 0.67, "slope_cm-1_per_GPa": 1.2, "kinetic_energy_and_motion": "Er 53%, Cu 35%"}, {"frequency_cm-1": 182, "symmetry": "Eg", "allowed_in": "Raman", "gruneisen_parameter": 2.88, "slope_cm-1_per_GPa": 5.5, "kinetic_energy_and_motion": "O 92%"}, {"frequency_cm-1": 183, "symmetry": "B2u", "allowed_in": "neither Raman nor infrared", "gruneisen_parameter": 2.56, "slope_cm-1_per_GPa": 4.9, "kinetic_energy_and_motion": "O 100%"}, {"frequency_cm-1": 247, "symmetry": "Eu", "allowed_in": "infrared", "gruneisen_parameter": 1.34, "slope_cm-1_per_GPa": 3.4, "kinetic_energy_and_motion": "O 85%"}, {"frequency_cm-1": 329, "symmetry": "A2u", "allowed_in": "infrared", "gruneisen_parameter": 0.65, "slope_cm-1_per_GPa": 2.2, "kinetic_energy_and_motion": "O 77%"}, {"frequency_cm-1": 338, "symmetry": "Eu", "allowed_in": "infrared", "gruneisen_parameter": 0.93, "slope_cm-1_per_GPa": 3.2, "kinetic_energy_and_motion": "O 82%, Cu 17%"}, {"frequency_cm-1": 349, "symmetry": "B1g", "allowed_in": "Raman", "gruneisen_parameter": 1.07, "slope_cm-1_per_GPa": 3.9, "kinetic_energy_and_motion": "O 100%"}, {"frequency_cm-1": 373, "symmetry": "Eg", "allowed_in": "Raman", "gruneisen_parameter": 0.96, "slope_cm-1_per_GPa": 3.7, "kinetic_energy_and_motion": "O 88%"}, {"frequency_cm-1": 443, "symmetry": "A1g", "allowed_in": "Raman", "gruneisen_parameter": 0.78, "slope_cm-1_per_GPa": 3.6, "kinetic_energy_and_motion": "O 98%"}, {"frequency_cm-1": 596, "symmetry": "A1g", "allowed_in": "Raman", "gruneisen_parameter": 0.98, "slope_cm-1_per_GPa": 6.1, "kinetic_energy_and_motion": "O 100%; stretches Cu–O"}, {"frequency_cm-1": 601, "symmetry": "Eg", "allowed_in": "Raman", "gruneisen_parameter": 1.13, "slope_cm-1_per_GPa": 7.1, "kinetic_energy_and_motion": "O 87%; stretches Cu–O"}, {"frequency_cm-1": 608, "symmetry": "Eu", "allowed_in": "infrared", "gruneisen_parameter": 1.09, "slope_cm-1_per_GPa": 6.9, "kinetic_energy_and_motion": "O 87%; stretches Cu–O"}, {"frequency_cm-1": 633, "symmetry": "A2u", "allowed_in": "infrared", "gruneisen_parameter": 1.07, "slope_cm-1_per_GPa": 7.0, "kinetic_energy_and_motion": "O 70%, Cu 30%; stretches Cu–O"}], "bulk_modulus_GPa": 96, "percent_change_of_axes_for_1_percent_of_volume": {"a": 0.17, "c": 0.66}}, "ground_state": {"method": "r²SCAN", "program": "our DFT code", "energy_above_hull_meV_per_atom": 0, "magnetic_order_without_4f_moments": "antiferromagnetic"}, "notes_on_the_results": {"notes": ["A separate calculation of its harmonic spectrum, by frozen waves, found no imaginary mode at its own wavevectors.", "The remaining notes are on the crystal's structure and ground state.", "Without a U, the gap in r²SCAN of a compound with moments on an open d shell can be several times too narrow."]}, "run_times": {"this_property": ["Our DFT code, r²SCAN relaxation in a fixed cell, 5 runs (24 atoms, 100 k-points, spin-polarised): from 26 s (2 steps) to 41 s (5 steps) on 16 vCPUs (AMD EPYC), summing to 2.7 min.", "Our DFT code, r²SCAN finite-difference Γ-point phonons with their ground state, 4 runs (24 atoms, spin-polarised): from 28 min (100 k-points) to 92 min (432 k-points) on 16 vCPUs (Intel Xeon), summing to 4.9 h.", "Together these used 79 vCPU-hours."]}}